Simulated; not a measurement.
{"formula": "Ac2Fe2Ge2N", "space_group": "C2/m", "property": "plasma frequency and Fermi velocity", "method": {"name": "r²SCAN", "program": "The DFT code and BoltzTraP2 26.3.1", "known_error": "In our tests on 28 metals, its plasma frequencies missed the measured ones by 13% in the median and were mostly too high, most of all in the magnets Fe and FeSn, at 1.7 and 2.6 times the measured."}, "notes": ["BoltzTraP2 interpolated the bands from 1156 irreducible k-points. The sums over the Fermi surface are at 300 K, without spin–orbit coupling, averaged over magnetic domains. The plasma frequency is Drude's, unscreened. All electrons are taken to have one mean free path λ, which isn't calculated. Correlations that make electrons heavier are left out.", "These are the figures of the magnetic order that is given, and can change much with that order.", "The remaining notes are on the crystal's structure and ground state.", "r²SCAN can give a metal moments that are too large, or that the real one lacks, and can choose the wrong order."], "caution": "Some of these results are doubtful; see the notes after them.", "values": {"plasma_frequency_eV": 1.4, "rms_fermi_velocity_1e5_m_per_s": 2.57, "resistivity_times_mean_free_path_1e-16_ohm_m2": 70.5, "lowest_plasma_frequency_eV": 1.24, "highest_plasma_frequency_eV": 1.63, "resistivity_times_mean_free_path_along_best_axis_1e-16_ohm_m2": 58.7, "resistivity_times_mean_free_path_along_worst_axis_1e-16_ohm_m2": 79.2}, "structure": {"cell": {"a": 11.602, "b": 4.122, "c": 7.397, "beta": 125.04}, "sites": [["Ac", "4i", 0.4487, 0, 0.7057], ["Fe", "4i", 0.1828, 0, 0.0723], ["Ge", "4i", 0.1866, 0, 0.7381], ["N", "2a", 0, 0, 0]], "relaxed_in": "r²SCAN", "starting_structure": "a calculated one from the Alexandria database"}, "ground_state": {"method": "r²SCAN", "program": "dft", "energy_above_hull_meV_per_atom": 0, "magnetic_order": "antiferromagnetic"}, "notes_on_the_results": {"notes": ["The plasma frequency is 1.63 eV at 4° from the normal to the bc plane, 1.31 along b and 1.24 at 4° from c, with a root mean square of 1.40. On their own k-mesh, these sums have 0.24 states per eV and atom at the Fermi level.", "The resistivity times λ is 58.7 × 10⁻¹⁶ Ω m² at 13° from the normal to the bc plane, 77.7 along b and 79.2 at 13° from c, with a harmonic mean of 70.5.", "In this method it has few carriers, whose number rests on a slight overlap of the bands, so these figures are only rough.", "The remaining notes are on the crystal's structure and ground state.", "In its magnetic order, a distortion strains the crystal by up to 0.5% and shifts atoms by up to 0.02 Å, which is averaged out in the structure that is given."]}, "run_times": {"this_property": ["r²SCAN single point with band energies, 6 runs (14 atoms, 432 k-points, spin-polarised): from 89 s (bands at 152 k-points) to 5.7 min (bands at 578 k-points) on 16 vCPUs, summing to 25 min.", "BoltzTraP2, band interpolation and Boltzmann transport, 3 runs (14 atoms, 10 bands): from 4 s (152 irreducible k-points) to 5 s (1,156 irreducible k-points) on 4 vCPUs (AMD EPYC), summing to 13 s.", "Together these used 6.7 vCPU-hours."]}}